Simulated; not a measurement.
{"formula": "Ba3Sc2WO9", "space_group": "P-3m1", "property": "relaxed structure and formation energy", "method": {"name": "r²SCAN", "program": "dft", "known_error": "On oxides and halides in our tests, it missed measured formation enthalpies by 0.07 eV per atom and volumes by 1% on average. Its competing phases and elements may have used any of our builds. Put on one zero, their energies agreed within 0.13 meV per atom in nine of ten, but about one magnetic run in fifty ended in another state."}, "notes": ["A learned potential took the relaxation's first steps, and DFT finished it. No distortion of lower symmetry was looked for, except any that an order of spins or orbitals brings, so the crystal may be unstable against one.", "The values with spin–orbit coupling rest on a further run, with no atom moved. All the others leave it out.", "The hull is built from a list of measured and predicted phases of these elements, in the same method. Most of those were relaxed by a learned potential and then loosely by DFT, which in a few left the potential's cell as it was.", "In our tests the cohesive energies of 22 transition metals missed by 0.4 eV per atom on average, and a compound carries its elements' errors in proportion.", "A label such as Ba1 counts that element's sites, in the structure's order.", "The formation energy is relative to bcc Ba, hcp Sc (ferromagnetic in r²SCAN, unlike the real metal; the moments lower that metal by about 40 meV per Sc atom), bcc W and O₂ molecules.", "Our list of phases has no other structure of this formula, so none was compared.", "The gap in r²SCAN is typically 20 to 30% too narrow, by our tests."], "values": {"formation_energy_eV_per_atom": -3.325, "energy_above_hull_meV_per_atom": 0, "cohesive_energy_eV_per_atom": 6.51, "band_gap_eV": 2.9, "gap_is_direct": false, "least_direct_gap_eV": 3.0, "density_g_per_cm3": 6.56, "volume_Å3_per_atom": 14.0, "magnetic_order": "none", "formation_energy_with_spin_orbit_eV_per_atom": -3.322, "band_gap_with_spin_orbit_eV": 2.83, "least_direct_gap_with_spin_orbit_eV": 2.89, "dimensions_of_bonding": 3, "is_polar": false, "nearest_neighbours_Å": {"W–O": 1.93, "Sc–O": 2.02, "Ba–O": 2.86}, "neighbours": {"Ba1": "12 O (6 at 2.91 and 6 at 2.93 Å) [BaO₁₂ cuboctahedron]", "Ba2": "12 O (3 at 2.86, 6 at 2.92 and 3 at 2.96 Å) [BaO₁₂ cuboctahedron]", "Sc": "6 O (3 at 2.02 and 3 at 2.23 Å) [ScO₆ octahedron, uneven bonds]", "W": "6 O at 1.93 Å [WO₆ octahedron]", "O1": "2 Sc at 2.02 Å (180° apart) and 4 Ba (2 at 2.86 and 2 at 2.91 Å)", "O2": "1 W at 1.93 Å, 1 Sc at 2.23 Å (W–O–Sc 178°) and 4 Ba (2 at 2.92, 1 at 2.93 and 1 at 2.96 Å)"}, "shortest_distances_of_other_pairs_Å": {"Ba–Sc": 3.44, "Ba–W": 3.57}, "lowest_mixture_of_other_formulas": [{"formula": "Ba6Sc2W3O18", "space_group": "R-3m", "share_of_atoms": 0.644, "formation_energy_eV_per_atom": -3.146, "structure_is_by_analogy": true}, {"formula": "Ba3Sc4O9", "space_group": "R-3", "share_of_atoms": 0.356, "formation_energy_eV_per_atom": -3.522, "structure_is_by_analogy": true}], "energy_above_that_mixture_meV_per_atom": -46}, "structure": {"cell": {"a": 5.823, "c": 7.149}, "sites": [["Ba", "1a", 0, 0, 0], ["Ba", "2d", "1/3", "2/3", 0.3243], ["Sc", "2d", "1/3", "2/3", 0.8431], ["W", "1b", 0, 0, 0.5], ["O", "3e", 0.5, 0, 0], ["O", "6i", 0.157, 0.843, 0.6546]], "relaxed_in": "r²SCAN", "before_relaxation": {"source": "a calculated one, made by putting other elements into a structure from the Materials Project or the Crystallography Open Database and relaxing it with the learned potential PET-OMat", "space_group": "P-3m1", "cell": {"a": 5.897, "c": 7.242}, "sites": [["Ba", "1a", 0, 0, 0], ["Ba", "2d", "1/3", "2/3", 0.325], ["Sc", "2d", "1/3", "2/3", 0.8458], ["W", "1b", 0, 0, 0.5], ["O", "3e", 0.5, 0, 0], ["O", "6i", 0.1574, 0.8426, 0.6551]]}}, "notes_on_the_results": {"notes": ["Through its 12 O, Ba1 shares faces with 6 Ba, 6 Sc and 2 W, and corners with 12 Ba. Through its 12 O, Ba2 shares faces with 6 Ba, 5 Sc and 3 W, and corners with 12 Ba. Through its 6 O, Sc shares faces with 8 Ba, and corners with 3 Sc (Sc–O–Sc 180°) and 3 W. Through its 6 O, W shares faces with 8 Ba, and corners with 6 Sc.", "The relaxed crystal is itself among the listed phases, one from our own calculations.", "No moments survive from a start with parallel spins.", "The band gap is indirect, from A to Γ. The least direct gap lies at Γ."]}, "run_times": {"relaxation_and_ground_state": ["r²SCAN single point (15 atoms, 4×4×4 k-mesh, spin-polarised): 3 s on one H100 GPU.", "r²SCAN single point (15 atoms, 243 k-points): 15 s on 16 vCPUs (Intel Xeon).", "r²SCAN single point (15 atoms, 36 k-points): 6 s on 4 vCPUs (AMD EPYC).", "r²SCAN relaxation (15 atoms, 4×4×4 k-mesh, 5 steps): 24 s on 16 vCPUs (Intel Xeon).", "r²SCAN single point with band energies, 2 runs (15 atoms, 4×4×4 k-mesh): 7 s (bands at 7 k-points) and 12 s (bands at 39 k-points) on 4 vCPUs (AMD EPYC).", "r²SCAN+SOC single point with band energies (15 atoms, 36 k-points, bands at 9 k-points): 8 s on 16 vCPUs (AMD EPYC).", "Together these used 14 vCPU-minutes and 3 s of an H100."]}}